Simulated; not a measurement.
{"formula": "Zr3Ni4Sb4", "space_group": "I-42m", "property": "elastic stiffness", "method": {"name": "r²SCAN, from the stresses under strains of about 1% with the atoms relaxed, at 0 K", "program": "dft", "known_error": "In our tests of r²SCAN on semiconductors and insulators without moments, the bulk modulus was typically 6% from the measured one (167 crystals), and the shear modulus 4%, mostly too high (57)."}, "notes": ["The constants are the independent ones, in Voigt's notation, with x along a and y in the plane of a and b.", "The first three moduli are a polycrystal's, as Hill's means of Reuss's and Voigt's bounds, and they give the sound speeds and the Debye temperature. The hydrostatic bulk modulus is a single crystal's, in the limit of zero pressure. The minimum conductivity is Cahill's estimate of what vibrations alone would carry in the same solid fully disordered, at high temperature, and isn't the crystal's.", "An elastically stable crystal can still have unstable vibrations.", "The values leave out spin–orbit coupling."], "caution": "The crystal's structure or ground state is in some doubt; see the notes after the results.", "values": {"bulk_modulus_GPa": 117, "shear_modulus_GPa": 68.7, "young_modulus_GPa": 172, "poisson_ratio": 0.25, "elastically_stable": true, "elastic_constants_GPa": {"C11": 222, "C12": 67.8, "C13": 66.1, "C33": 213, "C44": 62.5, "C66": 67.8}, "density_g_per_cm3": 7.47, "hydrostatic_bulk_modulus_GPa": 117, "bulk_modulus_bounds_GPa": [117, 117], "shear_modulus_bounds_GPa": [68.5, 69.0], "universal_anisotropy_index": 0.04, "bulk_over_shear_modulus": 1.71, "young_moduli_along_x_y_z_GPa": [190, 190, 183], "linear_compressibilities_along_x_y_z_per_TPa": [2.78, 2.78, 2.97], "longitudinal_sound_speed_km_per_s": 5.29, "transverse_sound_speed_km_per_s": 3.03, "mean_sound_speed_km_per_s": 3.37, "debye_temperature_K": 369, "minimum_lattice_thermal_conductivity_W_per_m_K": 0.85}, "structure": {"cell": {"a": 6.071, "c": 12.002}, "sites": [["Zr", "2a", 0, 0, 0], ["Zr", "4d", 0, 0.5, 0.25], ["Ni", "8i", 0.2396, 0.2396, 0.1289], ["Sb", "4c", 0, 0.5, 0], ["Sb", "4e", 0, 0, 0.2629]], "relaxed_in": "r²SCAN", "starting_structure": "a calculated one from the Open Quantum Materials Database"}, "ground_state": {"method": "r²SCAN", "program": "dft", "energy_above_hull_meV_per_atom": 0, "magnetic_order": "none"}, "notes_on_the_results": {"notes": ["The remaining notes are on the crystal's structure and ground state.", "Without spin–orbit coupling, a narrow gap in r²SCAN of a compound of Sb, Te, Hg or Tl can be too wide as well as too narrow."]}, "run_times": {"this_property": ["r²SCAN relaxation in a fixed cell for the elastic constants, 5 runs (11 atoms, 245 k-points): from 13 s (1 step) to 39 s (4 steps) on 16 vCPUs (AMD EPYC), summing to 2.4 min."]}}